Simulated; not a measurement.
{"formula": "Y2RhPd", "space_group": "Pmc2_1", "property": "optical response and colour of a metal", "method": {"name": "r²SCAN", "program": "dft", "known_error": "In our tests on 21 metals, its reflectance near 633 nm missed the measured one by 4 percentage points in the median, but by 19 to 28 in copper, TiN and AuAl₂, and in an earlier test by 38 in VN."}, "notes": ["The spectrum is that of independent particles, without local fields or spin–orbit coupling. The free electrons' damping isn't calculated, but taken as 0.1 eV. The transitions between bands are smeared by 0.1 eV, and their lifetimes, which would smooth peaks and dips, are left out.", "A reflectance is a flat surface's at normal incidence, and the colour is that of its mirror reflection in daylight. They and ε are means over polarisations. The film is free-standing and has that mean ε, and the sunlight is AM1.5G. The sphere is far smaller than the wavelength, and a value for a range is a mean over photon energy.", "The lowest plasmon is taken as the first energy at which ε₁ rises through zero with an ε₂ under 2, or under 5 if that zero is sharp. The strongest peak of energy loss can lie far higher. Over 8 eV ε₁ often grazes zero, so the plasmon can be many eV wide, and another zero could have counted. Its energy hasn't been tested against measurement."], "caution": "The crystal's structure or ground state is in some doubt; see the notes after the results.", "structure": {"cell": {"a": 4.401, "b": 5.593, "c": 7.033}, "sites": [["Y", "2a", 0, 0.1141, 0], ["Y", "2b", 0.5, 0.3942, 0.3616], ["Rh", "2a", 0, 0.4124, 0.6355], ["Pd", "2b", 0.5, 0.1012, 0.7192]], "relaxed_in": "r²SCAN", "starting_structure": "a calculated one from the Open Quantum Materials Database"}, "values": {"unscreened_plasma_energy_of_free_electrons_eV": 3.41, "least_unscreened_plasma_energy_over_polarisations_eV": 3.14, "polarisation_of_plasmon_and_onset": "along a", "lowest_plasmon_eV": 10.61, "interband_onset_eV": null, "reflectance_percent": {"450 nm": 50, "550 nm": 50, "633 nm": 52, "650 nm": 53}, "permittivity_at_633_nm": {"ε1": -0.64, "ε2": 17}, "interband_ε2": {"0.5 eV": 50, "0.75 eV": 39, "1 eV": 35, "1.25 eV": 31, "1.5 eV": 24, "2 eV": 17, "3 eV": 13, "5 eV": 6.3}, "plasmonic_quality_−ε1/ε2_at_633_nm": 0.04, "colour_CIELAB": {"L*": 76, "a*": 1, "b*": 1, "C*": 1}, "sunlight_absorbed_by_an_opaque_piece_percent": 44, "daylight_through_a_10_nm_film_percent": 27, "width_of_hyperbolic_range_eV": 0.0, "absorption_of_a_small_sphere_in_water_um2_per_um3": {"400 to 700 nm": 17, "700 to 1350 nm": 5.5}, "mean_interband_ε2_from_800_to_2500_nm": 34}, "ground_state": {"method": "r²SCAN", "program": "dft", "energy_above_hull_meV_per_atom": 20, "magnetic_order": "none"}, "notes_on_the_results": {"notes": ["The free electrons' plasma energy is 3.41 eV (3.7 along a, 3.1 along b and 3.4 along c). The plasmon is given for light polarised along a, where the crystal conducts best. That polarisation's ε₁ first rises through zero at 0.85 eV, but with an ε₂ of 36 that is too damped to count as a plasmon. The lowest zero that is sharp, or has little loss, is the plasmon at 10.61 eV.", "For light polarised along a, the ε₂ of the transitions between bands is already over 1 at 0.3 eV, the lowest energy that is looked at, so no onset is given. A clear window, in which it stays under 1 just above the plasmon, is looked for only where the plasmon lies under 5 eV.", "At 633 nm, by axis, ε is −0.44 + 17i along a, 2.3 + 18i along b and −3.8 + 17i along c. Depending on the polarisation, it reflects 51% along a, 50% along b and 56% along c, a contrast of 6 points.", "The absorption of a small sphere of it in water has no strong, clear peak between 0.5 and 5 eV, but rises to 81 μm² per μm³ by 5 eV. The sphere's plasmon needs ε₁ near −3.5 and a small ε₂.", "From 1.56 eV to 2.82 eV, ε₁ is negative for one polarisation and positive for another, and that is the widest of several such stretches. But to count as hyperbolic it has to be larger in size than ε₂ in both, and no such range is 0.05 eV wide. Within that stretch it comes nearest at 2.04 eV, where ε is −0.24 + 16i along a, 2.4 + 18i along b and −2.8 + 16i along c.", "The remaining notes are on the crystal's structure and ground state.", "Another structure of this formula, one from Alexandria in space group P4/mmm, lies 6 meV per atom below the crystal."]}, "run_times": {"this_property": ["r²SCAN single point with independent-particle optics (8 atoms, 320 k-points, 80-point k-mesh for the optics, 150 bands, k·p interpolation between the k-points): 3.2 min on 4 vCPUs (Intel Xeon)."]}}